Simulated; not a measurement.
{"formula": "YMn6Ga2Sn4", "space_group": "P6/mmm", "property": "magnetic ground state among collinear orders", "method": {"name": "r²SCAN", "program": "dft", "known_error": "On metals of V to Ni other than oxides and halides in our tests, it told rightly whether a magnet has a net moment or is an antiferromagnet in 82 of 96, made strong magnets' net moments 14% too large on average, and gave moments to 13 of 22 that have no magnetic order. Its competing phases and elements may have used any of our builds. Put on one zero, their energies agreed within 0.13 meV per atom in nine of ten, but about one magnetic run in fifty ended in another state."}, "notes": ["The moments are spins alone, and a site's is that within a sphere whose radius is about 0.4 of its atom's shortest bond.", "A label such as Sn1 counts that element's sites, in the structure's order.", "The values with spin–orbit coupling rest on a further run, with no atom moved and the spins started along c. All the others leave it out.", "Moments that are too large can reverse the polarisation's sign, as they do in iron.", "r²SCAN puts grey tin, the reference for Sn, about 0.1 eV per atom too far below white tin, the metal (against the real difference in Mehl et al., arXiv:2010.07168). So a metal's formation energy can be about 0.1 eV too high for each Sn atom, as our fit to measured intermetallics also finds, with a wide scatter. That changes its energy above the hull only where elemental Sn is a competing phase.", "In our tests r²SCAN made most magnetic metals' net moments too large, a few by over half. A weak moment can be several times too large, and even a large one may not be real.", "r²SCAN's large moments on Mn made several metals' volumes over 5% too large in our tests."], "caution": "Some of these results are doubtful; see the notes after them.", "values": {"magnetic_order": "ferromagnetic", "kind_of_order_is_decided_in_this_method": false, "net_moment_μB_per_formula_unit": 21.1, "magnetisation_T": 1.02, "site_moments_μB": {"Y": -0.23, "Mn": 3.7, "Ga": -0.14, "Sn1": -0.11, "Sn2": -0.14}, "spin_polarisation_at_fermi_level_percent": -29, "with_spin_orbit": {"sizes_of_spin_moments_μB": {"Y": 0.25, "Mn": 3.67}, "net_spin_moment_μB_per_formula_unit": 20.74}, "without_it_on_the_same_k_points": {"sizes_of_spin_moments_μB": {"Y": 0.25, "Mn": 3.67}, "net_spin_moment_μB_per_formula_unit": 20.73}, "list_of_orders": [{"order": "parallel spins", "energy_meV_per_magnetic_atom": 0}, {"order": "spins opposed in 1/3 of the Mn–Mn pairs at 2.79 Å, none at 4.13 Å and none at 4.81 Å", "energy_meV_per_magnetic_atom": 7.2}, {"order": "spins opposed in 1/3 of the Mn–Mn pairs at 2.79 Å, none at 4.13 Å and all at 4.81 Å", "energy_meV_per_magnetic_atom": 12.8}, {"order": "spins opposed in none of the Mn–Mn pairs at 2.79 Å, none at 4.13 Å and all at 4.81 Å", "energy_meV_per_magnetic_atom": 22}]}, "structure": {"cell": {"a": 5.582, "c": 8.936}, "sites": [["Y", "1a", 0, 0, 0], ["Mn", "6i", 0.5, 0, 0.2311], ["Ga", "2c", "1/3", "2/3", 0], ["Sn", "2d", "1/3", "2/3", 0.5], ["Sn", "2e", 0, 0, 0.3358]], "relaxed_in": "r²SCAN", "starting_structure": "a guess, made by putting other elements into another crystal's structure, and relaxing or resizing it with learned potentials"}, "ground_state": {"method": "r²SCAN", "program": "dft", "energy_above_hull_meV_per_atom": 16}, "notes_on_the_results": {"notes": ["By their coarse meshes of k-points, the list's energies can be several meV off.", "The polarisation is averaged over about 0.1 eV, and is negative since it favours the minority spin.", "The magnetic order is undecided, since the lowest states are too close to rank with confidence. One of them has opposed spins and no net moment, and the values are for another.", "This is the lowest state found from ten collinear starts. The list's distances and energies, per Mn, are from rougher runs with fewer k-points, on the structure relaxed from parallel spins. With the two compared states relaxed and with the full k-points, the best other state lies 1.0 meV per Mn higher. The list leaves out further states, from +30 up."]}}